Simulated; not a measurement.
{"formula": "CaAl2Si2O8", "space_group": "P-1", "property": "orbital make-up of the electronic states", "method": {"name": "r²SCAN, with Löwdin's projections of the states", "program": "our DFT code", "known_error": "In our tests on 61 crystals, our DFT code and VASP agreed within 0.05 eV on a centre and 1 point on a share nine times in ten, but another choice of orbitals often changes a share by 10 to 60% of itself, and typically moves a centre by 0.1 eV, or by 0.3 for an early metal's d and 0.7 for a metal's p."}, "notes": ["Our DFT code projects the states on free atoms' orbitals, made orthogonal by Löwdin's method, and our own script averages over energy, so counts and shares are approximate.", "A shell's centre is the mean energy of the middle 80% of its filled states, over all its element's atoms, and its marks are the means around their 10% and 90% points. Its count includes its share of the bonds, so a formally empty shell has one too.", "What a shell has below the lowest energy that is counted, as in the 2s bands of N, O and F, is left out, so its count can be short.", "Energies are from the valence-band top, and states are counted down to −12 eV. A shell may have gaps between its marks, so its centre is a mean and needn't be a level. Weight in a distant band can pull a mark far out, and the centre too.", "The shares of the highest filled and the lowest empty state are means over any states that are degenerate with them. Those within 0.3 eV can differ, since a flatter band nearby can outweigh that state.", "The empty d shell of Ca is projected on for the shares, and not for the counts.", "The d shell of Ca is wide enough to take in part of the neighbours' states, so its weight in the filled states can be too high.", "The remaining notes are on the crystal's structure and ground state.", "The gap in r²SCAN is typically 20 to 30% too narrow, by our tests."], "caution": "Some of these results are doubtful; see the notes after them.", "structure": {"cell": {"a": 8.149, "b": 8.765, "c": 9.474, "alpha": 89.68, "beta": 82.3, "gamma": 84.89}, "sites": [["Ca", "2i", 0.1892, 0.0816, 0.0767], ["Ca", "2i", 0.2677, 0.4224, 0.5], ["Al", "2i", 0.0238, 0.7778, 0.555], ["Al", "2i", 0.1114, 0.7278, 0.0475], ["Al", "2i", 0.3802, 0.4324, 0.8101], ["Al", "2i", 0.4997, 0.0598, 0.3112], ["Si", "2i", 0.0016, 0.4458, 0.2061], ["Si", "2i", 0.1064, 0.07, 0.706], ["Si", "2i", 0.4044, 0.7607, 0.4459], ["Si", "2i", 0.4762, 0.7462, 0.9544], ["O", "2i", 0.0066, 0.0651, 0.331], ["O", "2i", 0.0088, 0.7002, 0.8982], ["O", "2i", 0.026, 0.12, 0.8703], ["O", "2i", 0.0664, 0.3778, 0.3531], ["O", "2i", 0.089, 0.2071, 0.5901], ["O", "2i", 0.1337, 0.5592, 0.1377], ["O", "2i", 0.1828, 0.4658, 0.7539], ["O", "2i", 0.2282, 0.6983, 0.5108], ["O", "2i", 0.2924, 0.8255, 0.0217], ["O", "2i", 0.295, 0.0102, 0.7122], ["O", "2i", 0.3725, 0.9148, 0.3596], ["O", "2i", 0.3955, 0.2802, 0.9289], ["O", "2i", 0.4329, 0.1314, 0.1536], ["O", "2i", 0.4455, 0.5958, 0.8723], ["O", "2i", 0.4748, 0.2154, 0.4325], ["O", "2i", 0.4974, 0.3887, 0.6414]], "relaxed_in": "r²SCAN", "starting_structure": "a calculated one from the Materials Project"}, "values": {"filled_shells": {"Al 3p": {"electrons_per_atom": 0.7, "centre_eV": -3.42, "lower_mark_eV": -5.5, "upper_mark_eV": -1.3}, "Si 3p": {"electrons_per_atom": 0.9, "centre_eV": -3.91, "lower_mark_eV": -5.2, "upper_mark_eV": -1.9}, "O 2p": {"electrons_per_atom": 5.2, "centre_eV": -2.34, "lower_mark_eV": -5.3, "upper_mark_eV": -0.4}}, "shares_within_0.3_eV_of_the_valence_band_top_percent": {"O 2p": 97, "the rest": 1}, "shares_within_0.3_eV_of_the_conduction_band_bottom_percent": {"Al 3p": 3, "O 2p": 2, "Ca 3d": 1, "Si 3p": 1, "the rest": 92}, "shares_of_the_highest_filled_state_percent": {"O 2p": 98, "the rest": 1}, "shares_of_the_lowest_empty_state_percent": {"Al 3p": 1, "Ca 3d": 1, "O 2p": 1, "the rest": 97}}, "ground_state": {"method": "r²SCAN", "program": "our DFT code", "energy_above_hull_meV_per_atom": 4, "magnetic_order": "none"}, "notes_on_the_results": {"notes": ["The rest of the states lies in shells that aren't named, such as most elements' outer s, or in no orbital, as between the atoms. At the conduction-band bottom it is so large that the named shells are a poor description. Most metals' empty p shells aren't projected on, so their neighbours' counts and shares take in part of that weight."]}, "run_times": {"this_property": ["Our DFT code, r²SCAN single point with density of states, 2 runs (52 atoms, 3×3×3 k-mesh, 294-point k-mesh for the density of states): 2.2 to 2.4 min each on 16 vCPUs (AMD EPYC).", "Of these, the runs added for the analysis of the shells (methods run: r²SCAN) used 35 vCPU-minutes.", "Of these, the runs added for the analysis of the band edges (methods run: r²SCAN) used 38 vCPU-minutes.", "A calculation may also rest on runs that weren't added for it."]}}